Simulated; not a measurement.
{"formula": "LiPN2", "space_group": "I-42d", "property": "Seebeck coefficient against doping and temperature", "of": {"carriers": "electrons"}, "method": {"name": "Boltzmann equation at a constant relaxation time, on HSE06's bands with spin–orbit coupling, as our own script fitted them to its levels and r²SCAN's", "program": "The DFT code and BoltzTraP2 26.3.1", "known_error": "In our only tests with gaps over 1 eV in r²SCAN, on three oxides and TiCoSb, whose gaps reach 2.2 eV, it fell short of all 14 measured coefficients, typically by a third."}, "notes": ["BoltzTraP2 interpolated the bands from 182 k-points that symmetry leaves distinct, and misses further points near the edges by about 1 meV.", "Each mass is that of one parabolic band with as many electrons and the same conductivity or Seebeck coefficient.", "The values without an axis are for grains of all orientations side by side.", "While one sign of carrier conducts, the coefficient depends on how the relaxation time changes with energy, and not on its length. The second set of values has scattering in proportion to the density of states, which in doped crystals missed measurements by more, nearly always falling short, and sometimes had the wrong sign.", "The highest power factor is sought among the dopings of 10¹⁷ to 10²¹ per cm³ that give the coefficient the carriers' own sign, and leave the Fermi level within 0.5 eV of the gap.", "Doping only moves the Fermi level in the static crystal's bands, which is crude at 10²¹ per cm³. Phonon drag and polarons are left out, and whether the crystal can be so doped or so heated isn't calculated.", "The remaining notes are on the crystal's structure and ground state.", "The gap in r²SCAN is typically 20 to 30% too narrow, by our tests."], "caution": "Some of these results are doubtful; see the notes after them.", "values": {"net_doping_per_cm3": [1e+18, 1e+19, 1e+20, 1e+21], "seebeck_coefficient_microvolt_per_K": {"300 K": [-387, -197, -60, null], "600 K": [-476, -281, -111, null], "900 K": [-529, -332, -151, null]}, "seebeck_coefficient_with_scattering_by_density_of_states_microvolt_per_K": {"300 K": [-339, -157, -40, null], "600 K": [-430, -237, -80, null], "900 K": [-482, -287, -113, null]}, "seebeck_coefficient_by_axis_microvolt_per_K": {"a": {"300 K": [-387, -197, -60, null], "600 K": [-476, -281, -111, null], "900 K": [-529, -332, -150, null]}, "c": {"300 K": [-387, -197, -60, null], "600 K": [-476, -281, -111, null], "900 K": [-529, -332, -151, null]}}, "conductivity_over_relaxation_time_1e18_per_ohm_m_s": {"300 K": [0.065, 0.65, 6.3, null], "600 K": [0.064, 0.64, 6.3, null], "900 K": [0.063, 0.63, 6.2, null]}, "conductivity_over_relaxation_time_by_axis_1e18_per_ohm_m_s": {"a": {"300 K": [0.058, 0.58, 5.7, null], "600 K": [0.057, 0.57, 5.6, null], "900 K": [0.057, 0.57, 5.6, null]}, "c": {"300 K": [0.078, 0.78, 7.7, null], "600 K": [0.077, 0.77, 7.6, null], "900 K": [0.077, 0.76, 7.6, null]}}, "fermi_level_above_the_conduction_band_bottom_eV": {"300 K": [-0.05, 0.02, 0.17, null], "600 K": [-0.16, -0.03, 0.16, null], "900 K": [-0.28, -0.1, 0.14, null]}, "conductivity_mass_in_electron_masses": {"300 K": [0.43, 0.44, 0.44, null], "600 K": [0.44, 0.44, 0.45, null], "900 K": [0.44, 0.45, 0.45, null]}, "seebeck_mass_in_electron_masses": {"300 K": [0.44, 0.44, 0.44, null], "600 K": [0.44, 0.44, 0.44, null], "900 K": [0.44, 0.44, 0.44, null]}, "highest_power_factor_over_relaxation_time_1e10_W_per_m_K2_s": {"300 K": 2.8, "600 K": 7.9, "900 K": 14}, "doping_at_that_power_factor_per_cm3": {"300 K": 3e+19, "600 K": 7e+19, "900 K": 1e+20}, "seebeck_coefficient_at_that_power_factor_microvolt_per_K": {"300 K": -129, "600 K": -130, "900 K": -133}, "gap_of_these_bands_eV": 5.14}, "structure": {"cell": {"a": 4.527, "c": 7.252}, "sites": [["Li", "4a", 0, 0, 0], ["P", "4b", 0, 0, 0.5], ["N", "8d", 0.3314, 0.25, 0.125]], "relaxed_in": "r²SCAN", "starting_structure": "a measured one from the Crystallography Open Database"}, "ground_state": {"method": "r²SCAN", "program": "dft", "energy_above_hull_meV_per_atom": 0, "magnetic_order": "none"}, "notes_on_the_results": {"notes": ["The bands are r²SCAN's, corrected by a fit to HSE06's own levels at 60 k-points. Near the edges the fit misses a point that is left out of it by about 1 meV, on average.", "The bands have a gap of 5.14 eV, against a gap of 4.35 eV in r²SCAN with spin–orbit coupling.", "Within 0.3 eV of their bottom, the conduction bands have minima at Γ (one valley).", "A null Seebeck coefficient at one doping is where the Fermi level would lie over 0.5 eV beyond the gap, which wasn't calculated."]}, "run_times": {"this_property": ["r²SCAN+SOC single point with band energies, 2 runs (8 atoms, 5×5×5 k-mesh): 5 s (bands at 59 k-points) and 10 s (bands at 144 k-points) on 16 vCPUs (AMD EPYC).", "r²SCAN+SOC single point with band energies, 3 runs (8 atoms, 5×5×5 k-mesh): from 8 s (bands at 19 k-points) to 10 s (bands at 4 k-points) on 4 vCPUs, summing to 27 s.", "Gaussian-process model of a hybrid's correction to the bands, 3 runs: 2 s each on 4 vCPUs (AMD EPYC), summing to 6 s.", "HSE06+SOC single point with band energies, 2 runs (8 atoms, 75 k-points, light settings): 26 s (bands at 20 k-points) and 33 s (bands at 28 k-points) on 16 vCPUs (AMD EPYC).", "BoltzTraP2, band interpolation and Boltzmann transport (8 atoms, 10 bands, 182 irreducible k-points): 11 s on 4 vCPUs (AMD EPYC).", "BoltzTraP2, band interpolation and search for valleys (8 atoms, 10 bands, 182 irreducible k-points): 6 s on 4 vCPUs (AMD EPYC).", "Together these used 23 vCPU-minutes."]}}